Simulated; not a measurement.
{"material": "monolayer PbI₂ on 1T-TaS₂", "family": "contacts to monolayer semiconductors", "design": {"channel": "PbI2", "contact": "1T-TaS2", "face": null}, "system": "monolayer PbI₂ on 1T-TaS₂", "channel": "PbI₂", "contact": "1T-TaS₂", "contact_structure": "1T", "contact_face": "(0001)", "method": "One unstrained sheet on a slab of the contact, relaxed in r²SCAN+rVV10 by our DFT code, with 0.1 eV of Gaussian smearing, from a structure that the learned potential PET-MAD had chosen and relaxed. The Fermi level and the electrostatic potential are from r²SCAN+rVV10 single points in our DFT code. The work of separation is from r²SCAN+rVV10 single points on the whole and its two parts, in our DFT code. The free sheet's HSE06 band edges, from our DFT code, with spin–orbit shifts from HSE06 runs with and without the coupling in our DFT code, are placed by the electrostatic potential at the sheet's innermost atoms. The values are the cells' weighted mean. The contact's top face has distorted and its underside hasn't, so the change in the vacuum level is counted from that top face, with the sheet removed and the contact's atoms left in place. That face's work function is from a single point on each bare slab, in r²SCAN+rVV10 in our DFT code, and wasn't checked against experiment. The check against measurements used spin–orbit shifts from r²SCAN+rVV10 in VASP, and wasn't repeated with the shifts that are used here.", "check_against_measurements": {"summary": "Against published spectra of 18 monolayers on clean conductors (such as those of Bruix et al.), hole barriers were 0.20 eV off (root mean square, and 0.64 at worst), and the change from one channel to another 0.13 eV off, while three monolayer transistors' electron barriers (Xing et al. and Liu et al.) were 0.16 to 0.63 eV under the calculated ones. The change from one contact to another is much less sure: in those spectra it was 0.23 eV off, no better than predicting no change (0.20), and in devices, mostly of thicker flakes that were calculated as one sheet, it was 0.34 eV off against 0.42, a gain that rests on one laboratory's series, with only 5 of 14 large calculated changes measured at half their size or more. One more measured contact gave no result, as its relaxation didn't settle. A later comparison, with one spectrum each of MoSSe, WSSe, PtTe₂, phosphorene, arsenene and PbI₂ (such as that of Sakano et al.), was worse: their hole barriers were 0.38 eV off (0.73 for phosphorene), and a change of channel 0.41 eV, against 0.73 for predicting none. Beyond those, only the dichalcogenides of Mo and W, PtSe₂, InSe and GaSe were compared. The other properties, the metallic compounds and most of the other contacts weren't.", "properties": {"electron barrier": {"bar": "missed, with an error of 0.23 eV in a change of contact in spectra, against 0.20 for predicting no change, though it met the bar in devices and, over all the spectra, for a change of channel", "least_change_taken_as_resolved": "0.45 eV"}, "hole barrier": {"bar": "missed, with an error of 0.23 eV in a change of contact in spectra, against 0.20 for predicting no change, though it met the bar in devices and, over all the spectra, for a change of channel", "least_change_taken_as_resolved": "0.45 eV"}}, "failed": {"a barrier's change between two contacts, against spectra": "an error in a change of 0.23 eV, against a bar of 0.40 and 0.20 for predicting no change, though it beat that against devices"}}, "limits": "This is an ideal, clean and static contact to an undoped sheet, unlike a metal that is evaporated straight onto one. The free sheet's edges are moved rigidly, which leaves out the contact's screening of the gap and the mixing of their states. Barriers read from transistors can be far lower. Only pure Fe, Co and Ni have spin, and no charge density wave is looked for, though a contact's free top layer can relax into one. The sheet can shift one thin slab's work function by up to about 0.3 eV.", "definitions": "The electron barrier is the sheet's conduction edge less the Fermi level, and the hole barrier the Fermi level less its valence edge. The spacing is between the two facing planes of atoms. The work of separation parts the two without letting either relax.", "free_sheet": {"structure": "1T", "lattice_A": [4.556, 4.556], "ionisation_energy_eV": 6.732, "electron_affinity_eV": 4.278}, "values": {"electron_barrier_eV": 0.921, "hole_barrier_eV": 1.533, "work_function_of_slab_underside_eV": 5.196, "work_function_of_bare_top_face_eV": 5.327, "vacuum_level_change_on_adding_sheet_eV": -0.134, "rigid_work_of_separation_J_per_m2": 0.204, "spacing_between_outer_planes_A": 3.456}, "cells": [{"contact_thickness": "2 layers", "contact_strains": [-0.0067, -0.0067], "area_A2": 125.82, "weight": 0.776, "values": {"electron_barrier_eV": 0.891, "hole_barrier_eV": 1.563, "work_function_of_slab_underside_eV": 5.194, "work_function_of_bare_top_face_eV": 5.298, "vacuum_level_change_on_adding_sheet_eV": -0.136, "rigid_work_of_separation_J_per_m2": 0.205, "spacing_between_outer_planes_A": 3.464}, "largest_force_eV_per_A": 0.028, "structure_from_learned_potential": {"cell_A": [[-2.278, 11.836, 0.0], [-9.111, -7.891, 0.0], [0.0, 0.0, 30.568]], "symbols": ["I", "Pb", "I", "I", "Pb", "I", "I", "Pb", "I", "I", "Pb", "I", "I", "Pb", "I", "I", "Pb", "I", "I", "Pb", "I", "S", "S", "S", "S", "S", "S", "S", "S", "S", "S", "S", "S", "S", "Ta", "Ta", "Ta", "Ta", "Ta", "Ta", "Ta", "Ta", "Ta", "Ta", "Ta", "Ta", "Ta", "S", "S", "S", "S", "S", "S", "S", "S", "S", "S", "S", "S", "S", "S", "S", "S", "S", "S", "S", "S", "S", "S", "S", "S", "S", "S", "Ta", "Ta", "Ta", "Ta", "Ta", "Ta", "Ta", "Ta", "Ta", "Ta", "Ta", "Ta", "Ta", "S", "S", "S", "S", "S", "S", "S", "S", "S", "S", "S", "S", "S"], "positions_A": [[-11.334, -3.725, 23.537], [-11.328, -1.099, 21.631], [-9.064, -2.435, 19.766], [-13.606, 0.205, 23.542], [-13.608, 2.847, 21.663], [-11.338, 1.546, 19.765], [-9.051, 0.194, 23.542], [-9.059, 2.846, 21.667], [-6.789, 1.554, 19.769], [-11.334, 4.166, 23.568], [-11.332, 6.788, 21.657], [-9.048, 5.455, 19.775], [-4.517, 0.216, 23.543], [-4.506, 2.845, 21.642], [-2.217, 1.528, 19.774], [-6.773, 4.17, 23.544], [-6.775, 6.797, 21.638], [-4.5, 5.471, 19.771], [-9.047, 8.118, 23.538], [-9.055, 10.739, 21.631], [-6.749, 9.428, 19.766], [-0.012, -0.003, 16.335], [-1.413, 3.027, 16.303], [-3.359, 0.361, 16.269], [-5.241, -2.409, 16.163], [-7.145, -5.154, 16.229], [-2.83, 6.064, 16.377], [-4.734, 3.378, 16.391], [-6.694, 0.634, 16.168], [-8.601, -2.151, 16.152], [-4.208, 9.116, 16.311], [-6.118, 6.374, 16.376], [-8.08, 3.66, 16.287], [-10.028, 0.866, 16.249], [-1.539, 1.087, 14.752], [-3.039, 4.183, 14.78], [-4.88, 1.642, 14.748], [-6.838, -1.305, 14.687], [-8.82, -4.251, 14.746], [-4.377, 7.142, 14.78], [-6.235, 4.497, 14.782], [-8.423, 1.852, 14.76], [-10.373, -1.099, 14.729], [-3.319, -1.518, 14.764], [-5.251, -4.463, 14.726], [-9.729, 4.724, 14.75], [-2.486, 9.967, 14.751], [-1.726, -0.782, 13.144], [-3.145, 2.253, 13.224], [-5.055, -0.446, 13.285], [-6.992, -3.276, 13.281], [-8.95, -6.004, 13.137], [-4.557, 5.275, 13.205], [-6.538, 2.564, 13.265], [-8.471, -0.185, 13.28], [-1.232, 4.911, 13.235], [-5.912, 8.345, 13.247], [-7.88, 5.547, 13.237], [-9.862, 2.861, 13.149], [-2.658, 8.002, 13.212], [0.0, 0.0, 10.052], [-1.402, 3.035, 10.052], [-3.329, 0.304, 10.052], [-5.257, -2.428, 10.052], [-7.184, -5.159, 10.052], [-2.804, 6.07, 10.052], [-4.731, 3.338, 10.052], [-6.658, 0.607, 10.052], [-8.586, -2.124, 10.052], [-4.205, 9.105, 10.052], [-6.133, 6.373, 10.052], [-8.06, 3.642, 10.052], [-9.988, 0.91, 10.052], [-1.577, 1.113, 8.532], [-2.979, 4.148, 8.532], [-4.906, 1.416, 8.532], [-6.834, -1.315, 8.532], [-8.761, -4.046, 8.532], [-4.38, 7.183, 8.532], [-6.308, 4.451, 8.532], [-8.235, 1.72, 8.532], [-10.163, -1.012, 8.532], [-3.504, -1.619, 8.532], [-5.432, -4.35, 8.532], [-9.637, 4.755, 8.532], [-2.453, 9.914, 8.532], [-1.752, -0.809, 7.0], [-3.154, 2.226, 7.0], [-5.081, -0.506, 7.0], [-7.009, -3.237, 7.0], [-8.936, -5.969, 7.0], [-4.556, 5.26, 7.0], [-6.483, 2.529, 7.0], [-8.411, -0.202, 7.0], [-1.226, 4.957, 7.0], [-5.958, 8.295, 7.0], [-7.885, 5.564, 7.0], [-9.812, 2.833, 7.0], [-2.628, 7.992, 7.0]]}, "structure_after_dft": {"cell_A": [[-2.278, 11.836, 0.0], [-9.111, -7.891, 0.0], [0.0, 0.0, 30.568]], "symbols": ["I", "Pb", "I", "I", "Pb", "I", "I", "Pb", "I", "I", "Pb", "I", "I", "Pb", "I", "I", "Pb", "I", "I", "Pb", "I", "S", "S", "S", "S", "S", "S", "S", "S", "S", "S", "S", "S", "S", "Ta", "Ta", "Ta", "Ta", "Ta", "Ta", "Ta", "Ta", "Ta", "Ta", "Ta", "Ta", "Ta", "S", "S", "S", "S", "S", "S", "S", "S", "S", "S", "S", "S", "S", "S", "S", "S", "S", "S", "S", "S", "S", "S", "S", "S", "S", "S", "Ta", "Ta", "Ta", "Ta", "Ta", "Ta", "Ta", "Ta", "Ta", "Ta", "Ta", "Ta", "Ta", "S", "S", "S", "S", "S", "S", "S", "S", "S", "S", "S", "S", "S"], "positions_A": [[-11.331, -3.756, 23.467], [-11.339, -1.12, 21.587], [-9.088, -2.478, 19.733], [-13.631, 0.18, 23.462], [-13.588, 2.81, 21.569], [-11.346, 1.487, 19.646], [-9.018, 0.2, 23.42], [-9.05, 2.823, 21.513], [-6.753, 1.544, 19.637], [-11.299, 4.097, 23.466], [-11.319, 6.748, 21.609], [-9.064, 5.46, 19.65], [-4.499, 0.183, 23.436], [-4.488, 2.823, 21.562], [-2.186, 1.5, 19.706], [-6.788, 4.135, 23.42], [-6.771, 6.767, 21.54], [-4.483, 5.448, 19.685], [-9.024, 8.12, 23.438], [-9.035, 10.722, 21.528], [-6.724, 9.401, 19.657], [-0.055, -0.024, 16.158], [-1.435, 3.074, 16.335], [-3.338, 0.356, 16.292], [-5.273, -2.417, 16.098], [-7.199, -5.112, 16.117], [-2.788, 6.032, 16.333], [-4.687, 3.358, 16.35], [-6.631, 0.592, 16.096], [-8.617, -2.135, 16.229], [-4.232, 9.087, 16.14], [-6.098, 6.357, 16.298], [-8.063, 3.7, 16.148], [-9.93, 0.878, 16.129], [-1.674, 1.302, 14.691], [-2.98, 4.151, 14.69], [-4.795, 1.597, 14.684], [-7.018, -1.44, 14.611], [-8.975, -4.042, 14.666], [-4.287, 7.003, 14.696], [-6.095, 4.44, 14.699], [-8.052, 1.865, 14.672], [-10.283, -1.176, 14.66], [-3.525, -1.379, 14.669], [-5.216, -4.445, 14.664], [-9.852, 4.854, 14.693], [-2.439, 9.691, 14.691], [-1.729, -0.774, 13.232], [-3.151, 2.279, 13.047], [-5.12, -0.458, 13.196], [-7.013, -3.309, 13.189], [-8.988, -5.948, 13.078], [-4.518, 5.239, 13.053], [-6.432, 2.57, 13.078], [-8.454, -0.182, 13.196], [-1.283, 4.934, 13.032], [-5.896, 8.327, 13.217], [-7.872, 5.529, 13.237], [-9.822, 2.842, 13.221], [-2.644, 7.949, 13.078], [0.0, 0.0, 10.186], [-1.402, 3.035, 10.186], [-3.329, 0.304, 10.186], [-5.257, -2.428, 10.186], [-7.184, -5.159, 10.186], [-2.804, 6.07, 10.186], [-4.731, 3.338, 10.186], [-6.658, 0.607, 10.186], [-8.586, -2.124, 10.186], [-4.205, 9.105, 10.186], [-6.133, 6.373, 10.186], [-8.06, 3.642, 10.186], [-9.988, 0.91, 10.186], [-1.577, 1.113, 8.659], [-2.979, 4.148, 8.659], [-4.906, 1.416, 8.659], [-6.834, -1.315, 8.659], [-8.761, -4.046, 8.659], [-4.38, 7.183, 8.659], [-6.308, 4.451, 8.659], [-8.235, 1.72, 8.659], [-10.163, -1.012, 8.659], [-3.504, -1.619, 8.659], [-5.432, -4.35, 8.659], [-9.637, 4.755, 8.659], [-2.453, 9.914, 8.659], [-1.752, -0.809, 7.126], [-3.154, 2.226, 7.126], [-5.081, -0.506, 7.126], [-7.009, -3.237, 7.126], [-8.936, -5.969, 7.126], [-4.556, 5.26, 7.126], [-6.483, 2.529, 7.126], [-8.411, -0.202, 7.126], [-1.226, 4.957, 7.126], [-5.958, 8.295, 7.126], [-7.885, 5.564, 7.126], [-9.812, 2.833, 7.126], [-2.628, 7.992, 7.126]]}}, {"contact_thickness": "2 layers", "contact_strains": [0.0232, 0.0232], "area_A2": 71.9, "weight": 0.224, "values": {"electron_barrier_eV": 1.024, "hole_barrier_eV": 1.43, "work_function_of_slab_underside_eV": 5.203, "work_function_of_bare_top_face_eV": 5.425, "vacuum_level_change_on_adding_sheet_eV": -0.129, "rigid_work_of_separation_J_per_m2": 0.203, "spacing_between_outer_planes_A": 3.43}, "largest_force_eV_per_A": 0.024, "structure_from_learned_potential": {"cell_A": [[9.111, 0.0, 0.0], [-4.556, 7.891, 0.0], [0.0, 0.0, 30.397]], "symbols": ["I", "Pb", "I", "I", "Pb", "I", "I", "Pb", "I", "I", "Pb", "I", "S", "S", "S", "S", "S", "S", "S", "Ta", "Ta", "Ta", "Ta", "Ta", "Ta", "Ta", "S", "S", "S", "S", "S", "S", "S", "S", "S", "S", "S", "S", "S", "S", "Ta", "Ta", "Ta", "Ta", "Ta", "Ta", "Ta", "S", "S", "S", "S", "S", "S", "S"], "positions_A": [[5.861, 1.532, 23.379], [5.868, 4.148, 21.46], [8.167, 2.828, 19.598], [3.605, 5.456, 23.378], [3.59, 8.095, 21.493], [5.858, 6.796, 19.598], [10.424, 1.516, 23.398], [10.426, 4.144, 21.486], [12.694, 2.811, 19.597], [8.137, 5.448, 23.377], [8.142, 8.092, 21.491], [10.425, 6.777, 19.626], [-0.067, 0.014, 16.041], [3.29, 1.064, 16.048], [0.694, 3.453, 16.054], [-1.973, 5.567, 16.248], [6.46, 2.305, 16.25], [3.973, 4.533, 16.25], [1.302, 6.769, 15.975], [1.309, 1.523, 14.847], [4.656, 2.803, 14.629], [2.312, 4.915, 14.598], [-0.815, 6.821, 14.597], [-1.499, 3.759, 14.626], [5.303, 5.837, 14.625], [6.968, 0.676, 14.596], [-0.621, 1.891, 13.212], [2.6, 2.993, 13.21], [0.067, 5.162, 13.2], [-2.616, 7.538, 13.214], [5.861, 4.137, 12.98], [3.315, 6.501, 13.195], [5.091, 0.751, 13.197], [0.0, 0.0, 9.951], [3.254, 1.127, 9.951], [0.651, 3.382, 9.951], [-1.952, 5.636, 9.951], [6.508, 2.254, 9.951], [3.905, 4.509, 9.951], [1.302, 6.764, 9.951], [1.302, 1.503, 8.478], [4.556, 2.63, 8.478], [1.952, 4.885, 8.478], [-0.651, 7.139, 8.478], [-1.302, 3.758, 8.478], [5.206, 6.012, 8.478], [7.159, 0.376, 8.478], [-0.651, 1.879, 7.0], [2.603, 3.006, 7.0], [0.0, 5.26, 7.0], [-2.603, 7.515, 7.0], [5.857, 4.133, 7.0], [3.254, 6.388, 7.0], [5.206, 0.752, 7.0]]}, "structure_after_dft": {"cell_A": [[9.111, 0.0, 0.0], [-4.556, 7.891, 0.0], [0.0, 0.0, 30.397]], "symbols": ["I", "Pb", "I", "I", "Pb", "I", "I", "Pb", "I", "I", "Pb", "I", "S", "S", "S", "S", "S", "S", "S", "Ta", "Ta", "Ta", "Ta", "Ta", "Ta", "Ta", "S", "S", "S", "S", "S", "S", "S", "S", "S", "S", "S", "S", "S", "S", "Ta", "Ta", "Ta", "Ta", "Ta", "Ta", "Ta", "S", "S", "S", "S", "S", "S", "S"], "positions_A": [[5.853, 1.532, 23.239], [5.869, 4.146, 21.332], [8.175, 2.84, 19.463], [3.612, 5.465, 23.24], [3.594, 8.101, 21.37], [5.845, 6.795, 19.462], [10.425, 1.516, 23.264], [10.432, 4.138, 21.364], [12.697, 2.802, 19.462], [8.14, 5.441, 23.238], [8.136, 8.088, 21.365], [10.425, 6.776, 19.504], [-0.029, -0.004, 15.951], [3.31, 1.117, 15.952], [0.669, 3.447, 15.952], [-1.952, 5.614, 16.175], [6.496, 2.305, 16.176], [3.962, 4.533, 16.177], [1.317, 6.781, 15.916], [1.317, 1.52, 14.711], [4.686, 2.829, 14.534], [2.26, 4.915, 14.527], [-0.769, 6.895, 14.526], [-1.502, 3.783, 14.533], [5.32, 5.837, 14.534], [7.016, 0.639, 14.527], [-0.626, 1.919, 13.099], [2.633, 3.003, 13.099], [0.063, 5.203, 13.106], [-2.614, 7.528, 13.101], [5.872, 4.15, 12.873], [3.308, 6.482, 13.106], [5.134, 0.764, 13.106], [0.0, 0.0, 10.138], [3.254, 1.127, 10.138], [0.651, 3.382, 10.138], [-1.952, 5.636, 10.138], [6.508, 2.254, 10.138], [3.905, 4.509, 10.138], [1.302, 6.764, 10.138], [1.302, 1.503, 8.658], [4.556, 2.63, 8.658], [1.952, 4.885, 8.658], [-0.651, 7.139, 8.658], [-1.302, 3.758, 8.658], [5.206, 6.012, 8.658], [7.159, 0.376, 8.658], [-0.651, 1.879, 7.173], [2.603, 3.006, 7.173], [0.0, 5.26, 7.173], [-2.603, 7.515, 7.173], [5.857, 4.133, 7.173], [3.254, 6.388, 7.173], [5.206, 0.752, 7.173]]}}], "notes_on_the_results": {"notes": ["in the first cell, the contact's top layer has distorted, by up to 0.24 Å, as in a charge density wave that fits this cell or by the sheet's pull, while the slab's bottom was held flat, so the barriers include any change that this makes in the contact", "in the second cell, the contact's top layer has distorted, by up to 0.29 Å, as in a charge density wave that fits this cell or by the sheet's pull, while the slab's bottom was held flat, so the barriers include any change that this makes in the contact"]}, "run_times": ["starting structure from the learned potential PET-MAD, 2 runs (54 to 99 atoms): 79 to 81 s each on 16 vCPUs (AMD EPYC).", "r²SCAN+rVV10 relaxation in our DFT code (99 atoms): 1,691 s on 60 vCPUs (AMD EPYC).", "r²SCAN+rVV10 single point in our DFT code (99 atoms): 124 s on 60 vCPUs (AMD EPYC).", "r²SCAN+rVV10 single points on the whole and its two parts in our DFT code (99 atoms): 172 s on 60 vCPUs (AMD EPYC).", "r²SCAN+rVV10 relaxation in our DFT code (54 atoms): 136 s on 16 vCPUs (AMD EPYC).", "r²SCAN+rVV10 single point in our DFT code (54 atoms): 87 s on 16 vCPUs (AMD EPYC).", "r²SCAN+rVV10 single points on the whole and its two parts in our DFT code (54 atoms): 67 s on 16 vCPUs (AMD EPYC).", "single point in r²SCAN+rVV10, in our DFT code, 2 runs (42 to 78 atoms): 94 to 155 s each on 16 vCPUs (Intel Xeon).", "HSE06 run on the free sheet of PbI₂ for its spin–orbit shifts, without the coupling, started from r²SCAN, in our DFT code (3 atoms): 760 s on 16 vCPUs (Intel Xeon).", "HSE06 run on the free sheet of PbI₂ for its spin–orbit shifts, with the coupling, started from r²SCAN, in our DFT code (3 atoms): 3,174 s on 16 vCPUs (Intel Xeon)."]}